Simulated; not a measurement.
{"formula": "LiCu5F12", "space_group": "Cmmm", "property": "Bader charges", "method": {"name": "r²SCAN, with Bader's analysis of the density", "program": "our DFT code", "known_error": "In our tests on over 100 crystals, our DFT code's and VASP's mean charges of an element differed by 0.01 e in the median, and by about 0.3 e at most, in perchlorates, where our DFT code's match a calculation with all the electrons."}, "notes": ["Sites are numbered by element in the order of the structure's list, and are given only where an element's atoms differ by 0.05 e or more.", "A Bader charge is not an oxidation state: in a salt it's usually smaller, and in an alloy it also counts how the atoms share the space.", "Our own script averages the atoms' charges, and gives any maximum of the density on a bond between two like atoms of a non-metal or metalloid to those atoms.", "Electrons between the atoms, as in an electride, count as an atom's unless the density has a maximum there.", "The remaining notes are on the crystal's structure and ground state.", "Without a U, r²SCAN can turn an insulating oxide or halide with moments into a metal.", "r²SCAN can give a metal moments that are too large, or that the real one lacks, and can choose the wrong order."], "caution": "The crystal's structure or ground state is in some doubt; see the notes after the results.", "values": {"mean_charges_e": {"Li": 0.92, "Cu": 1.51, "F": -0.71}, "charges_of_unlike_sites_e": {"Cu1": 1.47, "Cu2": 1.49, "Cu3": 1.54}, "mean_basin_volumes_Å3": {"Li": 3.0, "Cu": 8.3, "F": 13.0}}, "structure": {"cell": {"a": 6.709, "b": 6.803, "c": 8.804}, "sites": [["Li", "2a", 0, 0, 0], ["Cu", "2c", 0.5, 0, 0.5], ["Cu", "4k", 0, 0, 0.3284], ["Cu", "4l", 0, 0.5, 0.1639], ["F", "4h", 0.1857, 0, 0.5], ["F", "4i", 0, 0.3136, 0], ["F", "8n", 0, 0.3134, 0.3336], ["F", "8o", 0.1932, 0, 0.173]], "relaxed_in": "r²SCAN", "starting_structure": "a calculated one from the Materials Project"}, "ground_state": {"method": "r²SCAN", "program": "our DFT code", "energy_above_hull_meV_per_atom": 17, "magnetic_order": "ferromagnetic", "kind_of_order_is_decided_in_this_method": false}, "notes_on_the_results": {"notes": ["The remaining notes are on the crystal's structure and ground state.", "Started from a learned potential's guess instead, DFT relaxes the crystal into another form, with space group P-1 and 10.91 Å³ per atom, which is 4 meV per atom lower.", "The magnetic order is undecided, since the lowest states are too close to rank with confidence."]}, "run_times": {"this_property": ["Our DFT code, r²SCAN single point with Bader charges (18 atoms, 512 k-points, spin-polarised): 91 s on 16 vCPUs (Intel Xeon)."]}}